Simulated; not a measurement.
{"formula": "Co19Ge12", "space_group": "P1", "property": "Bader charges", "method": {"name": "r²SCAN, with Bader's analysis of the density", "program": "our DFT code", "known_error": "In our tests on over 100 crystals, our DFT code's and VASP's mean charges of an element differed by 0.01 e in the median, and by about 0.3 e at most, in perchlorates, where our DFT code's match a calculation with all the electrons."}, "notes": ["Sites are numbered by element in the order of the structure's list, and are given only where an element's atoms differ by 0.05 e or more.", "A Bader charge is not an oxidation state: in a salt it's usually smaller, and in an alloy it also counts how the atoms share the space.", "Our own script averages the atoms' charges, and gives any maximum of the density on a bond between two like atoms of a non-metal or metalloid to those atoms.", "Electrons between the atoms, as in an electride, count as an atom's unless the density has a maximum there.", "The remaining notes are on the crystal's structure and ground state.", "r²SCAN puts the magnetic metals Cr, Fe and Co too low in energy beside many of their compounds, so one that has been made can seem unstable, most of all where that element is among its competing phases.", "A non-collinear magnetic order, of which none was calculated, may be lower.", "r²SCAN can give a metal moments that are too large, or that the real one lacks, and can choose the wrong order."], "values": {"mean_charges_e": {"Co": -0.03, "Ge": 0.05}, "charges_of_unlike_sites_e": {"Co1": -0.14, "Co2": -0.05, "Co3": -0.14, "Co4": -0.04, "Co5": 0.08, "Co6": 0.1, "Co7": -0.2, "Co8": -0.08, "Co9": 0.16, "Co10": -0.12, "Co11": -0.15, "Co12": 0.1, "Co13": -0.15, "Co14": 0.01, "Co15": -0.04, "Co16": -0.11, "Co17": -0.07, "Co18": 0.1, "Co19": 0.14, "Ge1": 0.03, "Ge2": 0.04, "Ge3": 0.06, "Ge4": 0.05, "Ge5": 0.09, "Ge6": 0.03, "Ge7": 0.02, "Ge8": 0.09, "Ge9": 0.07, "Ge10": 0.04, "Ge11": 0.05, "Ge12": 0.03}, "mean_basin_volumes_Å3": {"Co": 11.1, "Ge": 14.3}}, "structure": {"cell": {"a": 6.701, "b": 6.709, "c": 9.769, "alpha": 88.56, "beta": 89.7, "gamma": 60.33}, "sites": [["Co", "1a", 0, 0, 0], ["Co", "1a", 0.0004, 0.6486, 0.6407], ["Co", "1a", 0.0016, 0.3113, 0.7872], ["Co", "1a", 0.015, 0.6535, 0.1434], ["Co", "1a", 0.0563, 0.6286, 0.8914], ["Co", "1a", 0.3238, 0.9984, 0.3888], ["Co", "1a", 0.3426, 0.3337, 0.5011], ["Co", "1a", 0.3429, 0.9905, 0.6387], ["Co", "1a", 0.347, 0.9798, 0.8905], ["Co", "1a", 0.3492, 0.9806, 0.1435], ["Co", "1a", 0.3551, 0.635, 0.2842], ["Co", "1a", 0.6339, 0.3436, 0.8908], ["Co", "1a", 0.662, 0.6521, 0.4973], ["Co", "1a", 0.6829, 0.3066, 0.6411], ["Co", "1a", 0.6828, 0.3221, 0.1415], ["Co", "1a", 0.6911, 0.9689, 0.7897], ["Co", "1a", 0.696, 0.6584, 0.9943], ["Co", "1a", 0.7118, 0.2861, 0.3875], ["Co", "1a", 0.9949, 0.6634, 0.3883], ["Ge", "1a", 0.0069, 0.9921, 0.2557], ["Ge", "1a", 0.0101, 0.3007, 0.523], ["Ge", "1a", 0.0462, 0.947, 0.755], ["Ge", "1a", 0.0503, 0.3183, 0.0298], ["Ge", "1a", 0.2957, 0.6965, 0.525], ["Ge", "1a", 0.3428, 0.3296, 0.7524], ["Ge", "1a", 0.3457, 0.6419, 0.0305], ["Ge", "1a", 0.3501, 0.2938, 0.2586], ["Ge", "1a", 0.6425, 0.0248, 0.0314], ["Ge", "1a", 0.6475, 0.6487, 0.7494], ["Ge", "1a", 0.6913, 0.9846, 0.5224], ["Ge", "1a", 0.6955, 0.649, 0.2537]], "relaxed_in": "r²SCAN", "starting_structure": "a guess, made by putting other elements into another crystal's structure, and relaxing or resizing it with learned potentials"}, "ground_state": {"method": "r²SCAN", "program": "our DFT code", "energy_above_hull_meV_per_atom": 59, "magnetic_order": "ferrimagnetic"}, "notes_on_the_results": {"notes": ["The remaining notes are on the crystal's structure and ground state.", "The crystal's relaxation began in space group C2 with 31 atoms in the primitive cell, and didn't keep that symmetry."]}, "run_times": {"this_property": ["Our DFT code, r²SCAN single point with Bader charges (31 atoms, 288 k-points, spin-polarised): 52 min on 16 vCPUs (AMD EPYC)."]}}